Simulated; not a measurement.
{"formula": "BaMg2Ge2", "space_group": "I4/mmm", "property": "surface energy and work function", "of": {"face": "(1 0 1)", "terminations": ["Mg, with Ge at 0.58 Å beneath it as cut", "Ba, with Mg at 1.08 Å beneath it as cut"]}, "method": {"name": "r²SCAN on a slab", "program": "dft", "known_error": "In our r²SCAN tests, work functions were 0.2 eV too low on average and up to 0.7 (37 faces of 16 crystals), and five elements' mean surface energies within 21% of measurement; compounds' are untested."}, "notes": ["The surface stress is rough: in our test on one face of a metal, it went from 0.8 to 1.9 N/m with the mesh and the thickness.", "The cut breaks 14.0 Ba–Ge (3.55 Å), 14.0 Ba–Mg (3.67 Å), 7.0 Mg–Ge (2.78 Å) and 7.0 Mg–Mg (3.30 Å) bonds per nm², for the two new faces together.", "The slab's two sides differ, so its energy and stress are their means, and any pair of numbers is in the order of the terminations.", "The slab is bare and stoichiometric. A learned potential (PET-OMat) chose its cut and starting positions, from which r²SCAN relaxed it, with its middle held. A reconstruction may have been missed, and no other thickness was tried."], "structure": {"cell": {"a": 4.666, "c": 11.353}, "sites": [["Ba", "2a", 0, 0, 0], ["Mg", "4d", 0, 0.5, 0.25], ["Ge", "4e", 0, 0, 0.3839]], "relaxed_in": "r²SCAN", "starting_structure": "a measured one from the Crystallography Open Database", "slab": {"atoms": 20, "thickness_A": 17.3, "surface_cell": {"a": 4.67, "b": 6.57, "gamma": 110.8}}}, "values": {"mean_surface_energy_J_per_m2": 0.95, "work_function_eV": [3.84, 2.05], "mean_tensile_surface_stress_averaged_over_directions_N_per_m": 0.7, "outer_atoms_move_out_from_slab_middle_A": [{"Mg": -0.11}, {"Ba": -0.14}]}, "ground_state": {"method": "r²SCAN", "program": "dft", "energy_above_hull_meV_per_atom": 0, "magnetic_order": "none"}, "notes_on_the_results": {"notes": ["Another cut of this face gives 0.83 J/m²."]}, "run_times": {"this_property": ["The learned potential PET-OMat, first guess at the structure, which DFT may not use (5 atoms): 11 s on 4 vCPUs (AMD EPYC).", "The learned potential PET-OMat, screening and relaxations of candidate slabs, 3 runs (at most 112 atoms): from 28 s (1 face) to 92 s (12 faces) on 16 vCPUs, summing to 2.5 min.", "r²SCAN relaxation in a fixed cell, 4 runs (cell with vacuum): from 39 s (30 atoms, 32 k-points, 5 steps) to 59 s (40 atoms, 24 k-points, 4 steps) on 16 vCPUs (AMD EPYC), summing to 3.2 min.", "r²SCAN single point, 6 runs: from 18 s (10 atoms, 864 k-points) to 71 s (40 atoms, 54 k-points, cell with vacuum) on 16 vCPUs (AMD EPYC), summing to 4.8 min.", "r²SCAN single point, 2 runs (5 atoms): 49 s (2,304 k-points) and 80 s (1,656 k-points) on 4 vCPUs (AMD EPYC).", "Together these used 3.0 vCPU-hours.", "These runs were for 4 cuts of its faces together."]}}